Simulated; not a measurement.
{"formula": "CrNiPd3", "space_group": "C2/c", "property": "Bader charges", "method": {"name": "r²SCAN, with Bader's analysis of the density", "program": "our DFT code", "known_error": "In our tests on over 100 crystals, our DFT code's and VASP's mean charges of an element differed by 0.01 e in the median, and by about 0.3 e at most, in perchlorates, where our DFT code's match a calculation with all the electrons."}, "notes": ["Sites are numbered by element in the order of the structure's list, and are given only where an element's atoms differ by 0.05 e or more.", "A Bader charge is not an oxidation state: in a salt it's usually smaller, and in an alloy it also counts how the atoms share the space.", "Our own script averages the atoms' charges, and gives any maximum of the density on a bond between two like atoms of a non-metal or metalloid to those atoms.", "Electrons between the atoms, as in an electride, count as an atom's unless the density has a maximum there.", "The remaining notes are on the crystal's structure and ground state.", "r²SCAN puts the magnetic metals Cr, Fe and Co too low in energy beside many of their compounds, so one that has been made can seem unstable, most of all where that element is among its competing phases.", "r²SCAN can give a metal moments that are too large, or that the real one lacks, and can choose the wrong order."], "caution": "The crystal's structure or ground state is in some doubt; see the notes after the results.", "values": {"mean_charges_e": {"Cr": 0.99, "Ni": 0.18, "Pd": -0.39}, "charges_of_unlike_sites_e": {"Pd1": -0.3, "Pd2": -0.51, "Pd3": -0.35}, "mean_basin_volumes_Å3": {"Cr": 10.5, "Ni": 11.7, "Pd": 16.0}}, "structure": {"cell": {"a": 4.601, "b": 13.846, "c": 4.599, "beta": 106.77}, "sites": [["Cr", "4e", 0, 0.1512, 0.25], ["Ni", "4e", 0, 0.3506, 0.25], ["Pd", "4e", 0, 0.5536, 0.25], ["Pd", "4e", 0, 0.7498, 0.25], ["Pd", "4e", 0, 0.9447, 0.25]], "relaxed_in": "r²SCAN", "starting_structure": "a calculated one from the Alexandria database"}, "ground_state": {"method": "r²SCAN", "program": "our DFT code", "energy_above_hull_meV_per_atom": 72, "magnetic_order": "antiferromagnetic"}, "notes_on_the_results": {"notes": ["The remaining notes are on the crystal's structure and ground state.", "The crystal's relaxation began in space group Cc with 10 atoms in the primitive cell, and ended within 0.03 Å of the higher symmetry of space group C2/c.", "In its magnetic order, a distortion strains the crystal by up to 0.2% and shifts atoms by up to 0.02 Å, which is averaged out in the structure that is given."]}, "run_times": {"this_property": ["Our DFT code, r²SCAN single point with Bader charges (20 atoms, 336 k-points, spin-polarised): 7.5 min on 16 vCPUs (Intel Xeon)."]}}